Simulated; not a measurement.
{"material": "amorphous SiO₂/largely crystalline HfO₂ with an oxide layer of 75% Zr and 25% Nb", "family": "dipole layers between amorphous silica and largely crystalline hafnia", "design": {"dopant": "Nb", "codopant": "Zr", "share": 75}, "added_cations_1e14_per_cm2": {"Nb": 1.81, "Zr": 5.44}, "method": "Learned potentials made this structure. NEP89 quenched the two films, and PET-MAD relaxed them, and then, with every mass set to 25 u, melted the middle of the stack at 5000 K, held it at 3200 K for 4.5 ps, cooled it to 1400 K in 9 ps and then to 100 K, and relaxed it. r²SCAN at 500 eV (PAW, Γ point, dipole correction) then relaxed it for up to 12 steps, towards 0.12 eV/Å. Atoms tagged 0 stayed where the potentials put them, and those tagged 2 moved as one body. The undoped stacks' and crystalline oxides' values were calculated beforehand in the DFT code, with the same PAW files. A threshold shift is the vacuum step of a blank, which is the same stack with a layer of HfO₂, less this stack's.", "check_against_measurements": "This method missed its check: for six elements, differences between mean shifts were 0.32 V off, where 0.25 was allowed and predicting no change gives 0.44. That supports a large change's direction, and not its size. The other quantities are unchecked. No measured shift was compared for Nb. No measured shift was compared for Zr.", "limits": "There is no silicon channel, gate metal or fixed charge, and the layer was put at the interface by hand. The potentials have no explicit long-range electrostatics. PET-MAD's energies favour large dipoles more than r²SCAN's do, so it probably exaggerates differences between layers. The slab's free faces can set its gap. The melt's height is fixed by an assumed volume for each oxide, which the added thickness mostly repeats.", "note": "This is one small glass. Its step scatters from glass to glass by 0.6 to 1.2 V, depending on the layer, so only the mean of many is a prediction. A state's shares are as the DFT code divides it among the atoms, and another division would give other shares.", "zero_of_the_shifts": "The blank only adds HfO₂ to HfO₂, which should shift nothing, yet its vacuum step lies 0.26 ± 0.05 V from that of the stack with no layer, for an unknown cause. So the zero of these shifts is unsure by about that much, and those from the blank were mostly more negative than the measured ones. This layer's mean shift is negative from the blank and positive from the stack with no layer, so the calculation doesn't show which way it moves a threshold.", "threshold_shift_of_all_cells_V": {"mean": -0.087, "standard_error": 0.065, "cells": 128, "mean_from_the_stack_with_no_layer": 0.178}, "r2SCAN": {"vacuum_step_hafnia_less_silica_eV": -0.76, "slab_gap_eV": 3.477, "highest_filled_state_shares": {"O": 0.95, "Si": 0.0, "Hf": 0.05, "Zr": 0.0, "Nb": 0.0}, "lowest_empty_state_shares": {"O": 0.31, "Si": 0.03, "Hf": 0.0, "Zr": 0.01, "Nb": 0.65}, "threshold_shift_V": -0.799, "largest_force_left_eV_per_angstrom": 0.509, "dopants": {"Nb": {"effective_coordination_number": 3.93, "oxygen_bond_angstrom": 1.868, "share_of_its_oxygens_on_Si": 0.5, "share_of_its_oxygens_on_Hf": 0.25}, "Zr": {"effective_coordination_number": 4.55, "oxygen_bond_angstrom": 2.039, "share_of_its_oxygens_on_Si": 0.44, "share_of_its_oxygens_on_Hf": 0.36}}, "Si_O_Si_bridges": 41, "oxygens_on_one_Si": 14, "O_O_bonds": 0}, "structure_from_the_learned_potentials": {"cell_angstrom": [10.5, 10.5, 29.0], "elements": "O O Si O O O O Si Si O O Si O O O Si O O Si Si Si O O Si O O O Si O O Si Si O O O O O Si Si O O O Si Si O O Si O O Si O O O O O O O O O Si O Si Si O O O O Si Si O O Si O Hf O Hf O Hf Hf O O Hf Hf O O O O Hf O O O O O O O Hf O Hf O Hf O Hf O O Hf O O Hf O O O Hf O Hf O O O O O Hf O O O Hf O O O O Hf Hf O Hf Hf Hf O O O Hf O O O O O Hf O O O Zr O O O O O Zr Nb O O O O Zr O O Zr O Zr Nb O Zr O", "tags": "0111010001010011100100100000110011000100101011101110101000011010111101111122111211212222112221121111121221112222222211111211121212211212222112221111111111111111111111111", "positions_angstrom": [[2.293, 9.936, 7.007], [7.924, 0.613, 9.705], [4.808, 9.026, 14.116], [2.732, 5.369, 10.596], [10.026, 10.475, 7.212], [9.102, 7.402, 11.844], [7.614, 9.796, 5.904], [3.198, 8.731, 6.413], [0.568, 2.601, 8.48], [9.893, 3.105, 13.486], [9.346, 1.275, 5.116], [5.012, 9.026, 10.936], [1.461, 1.271, 8.488], [9.196, 4.045, 5.247], [4.237, 2.101, 12.886], [6.605, 6.586, 9.503], [5.336, 10.387, 14.745], [6.15, 9.936, 8.059], [1.002, 10.329, 7.907], [7.662, 4.448, 11.323], [3.392, 6.002, 7.289], [3.493, 7.612, 7.566], [7.652, 4.875, 12.876], [0.441, 7.893, 5.613], [5.853, 1.203, 6.098], [0.282, 7.858, 7.254], [1.754, 5.787, 7.356], [6.083, 5.442, 6.555], [9.113, 5.018, 10.772], [5.51, 10.498, 10.459], [0.398, 6.431, 8.065], [9.341, 2.633, 6.036], [6.514, 5.284, 10.493], [3.667, 2.919, 10.311], [2.081, 8.043, 5.341], [0.166, 2.857, 6.938], [4.703, 9.292, 5.931], [2.986, 4.174, 9.52], [6.062, 10.117, 6.443], [10.09, 9.16, 5.032], [0.714, 5.768, 12.521], [6.029, 2.026, 8.558], [2.178, 5.164, 12.111], [9.2, 10.286, 5.807], [1.164, 9.594, 9.42], [1.496, 3.776, 9.049], [1.974, 9.848, 10.821], [9.614, 5.577, 7.469], [7.694, 2.863, 11.019], [3.11, 2.288, 11.722], [9.76, 2.477, 9.4], [6.267, 6.156, 7.998], [5.259, 7.659, 14.847], [4.55, 5.86, 6.088], [3.412, 9.034, 10.797], [10.116, 6.56, 5.101], [7.469, 5.895, 5.782], [5.995, 3.833, 6.559], [8.076, 2.392, 7.016], [6.398, 0.56, 9.217], [5.55, 8.809, 12.528], [9.087, 5.544, 5.892], [8.798, 1.756, 10.48], [3.85, 4.76, 8.259], [8.133, 7.138, 9.492], [1.422, 4.957, 18.088], [5.677, 7.775, 10.14], [9.33, 6.597, 10.458], [6.465, 2.39, 7.041], [8.46, 9.761, 13.421], [0.239, 6.695, 9.64], [7.96, 7.608, 16.179], [4.484, 2.199, 18.358], [8.039, 0.707, 19.81], [4.618, 0.479, 21.959], [8.11, 1.741, 23.538], [1.164, 8.997, 11.983], [1.113, 5.977, 19.825], [2.84, 3.346, 18.646], [6.356, 2.892, 23.967], [8.137, 9.503, 18.582], [6.311, 8.582, 18.551], [9.856, 4.327, 22.436], [6.364, 1.899, 20.149], [4.618, 5.729, 21.954], [9.863, 0.451, 23.912], [1.107, 0.485, 21.955], [4.612, 6.989, 23.535], [9.678, 1.807, 19.806], [9.427, 7.548, 16.917], [9.866, 8.142, 23.965], [8.114, 8.457, 22.152], [4.615, 8.456, 22.147], [6.298, 9.799, 20.312], [7.866, 4.421, 18.271], [4.611, 1.741, 23.538], [1.454, 2.051, 17.988], [4.636, 5.995, 19.796], [8.176, 1.438, 14.979], [6.318, 3.217, 18.563], [2.828, 6.49, 16.105], [1.108, 1.742, 23.537], [2.878, 4.596, 20.266], [1.107, 3.209, 22.145], [1.11, 6.992, 23.532], [2.86, 9.884, 20.131], [4.535, 7.409, 18.081], [1.684, 0.668, 16.462], [6.367, 0.451, 23.91], [4.61, 3.203, 22.143], [2.86, 5.699, 23.897], [9.863, 9.579, 22.439], [8.106, 5.735, 21.955], [2.859, 4.322, 22.433], [8.108, 3.208, 22.147], [1.102, 5.732, 21.952], [4.52, 4.589, 14.969], [4.649, 4.753, 18.09], [9.698, 7.015, 19.722], [9.958, 8.682, 18.648], [6.485, 7.022, 19.799], [2.86, 8.139, 23.963], [7.336, 9.129, 16.25], [4.573, 0.776, 19.869], [9.947, 4.638, 20.354], [6.361, 5.7, 23.911], [0.776, 10.17, 18.169], [6.36, 8.141, 23.969], [2.967, 8.711, 18.467], [6.366, 9.575, 22.441], [8.118, 0.484, 21.956], [0.929, 0.937, 19.822], [8.196, 5.561, 19.823], [6.359, 4.326, 22.438], [2.753, 1.95, 20.16], [9.858, 2.893, 23.965], [2.86, 0.45, 23.906], [8.112, 6.989, 23.539], [2.859, 2.891, 23.963], [6.258, 4.519, 20.287], [9.97, 9.813, 20.355], [1.113, 8.459, 22.141], [9.857, 5.701, 23.907], [2.864, 9.575, 22.438], [1.198, 7.562, 18.243], [2.889, 2.174, 15.653], [0.778, 7.627, 14.711], [6.858, 0.63, 16.046], [3.214, 8.994, 13.814], [2.234, 3.548, 12.391], [10.281, 5.106, 15.463], [2.914, 7.099, 19.998], [2.309, 0.89, 11.359], [9.602, 4.953, 13.629], [4.356, 2.77, 14.742], [5.726, 2.372, 15.868], [4.806, 9.925, 18.322], [6.802, 6.842, 17.026], [8.17, 7.056, 14.655], [7.71, 8.148, 13.048], [7.31, 1.458, 17.891], [0.528, 0.484, 14.912], [4.741, 6.231, 16.246], [2.778, 9.59, 16.669], [9.609, 1.093, 13.676], [1.855, 7.798, 13.307], [3.028, 6.291, 12.962], [0.882, 6.319, 16.512], [9.626, 1.066, 11.646]]}, "structure_after_r2SCAN": {"cell_angstrom": [10.5, 10.5, 29.0], "elements": "O O Si O O O O Si Si O O Si O O O Si O O Si Si Si O O Si O O O Si O O Si Si O O O O O Si Si O O O Si Si O O Si O O Si O O O O O O O O O Si O Si Si O O O O Si Si O O Si O Hf O Hf O Hf Hf O O Hf Hf O O O O Hf O O O O O O O Hf O Hf O Hf O Hf O O Hf O O Hf O O O Hf O Hf O O O O O Hf O O O Hf O O O O Hf Hf O Hf Hf Hf O O O Hf O O O O O Hf O O O Zr O O O O O Zr Nb O O O O Zr O O Zr O Zr Nb O Zr O", "tags": "0111010001010011100100100000110011000100101011101110101000011010111101111122111211212222112221121111121221112222222211111211121212211212222112221111111111111111111111111", "positions_angstrom": [[2.293, 9.936, 7.007], [7.97, 0.554, 9.608], [4.742, 8.952, 14.066], [2.812, 5.327, 10.595], [10.026, 10.475, 7.212], [9.087, 7.261, 11.946], [7.614, 9.796, 5.904], [3.198, 8.731, 6.413], [0.568, 2.601, 8.48], [9.828, 3.101, 13.249], [9.346, 1.275, 5.116], [5.024, 9.0, 10.914], [1.461, 1.271, 8.488], [9.196, 4.045, 5.247], [4.255, 1.932, 12.833], [6.592, 6.527, 9.519], [5.294, 10.299, 14.755], [6.15, 9.936, 8.059], [1.002, 10.329, 7.907], [7.582, 4.299, 11.259], [3.392, 6.002, 7.289], [3.493, 7.612, 7.566], [7.489, 4.599, 12.813], [0.441, 7.893, 5.613], [5.853, 1.203, 6.098], [0.282, 7.858, 7.254], [1.754, 5.787, 7.356], [6.083, 5.442, 6.555], [9.067, 4.953, 10.848], [5.557, 10.465, 10.457], [0.398, 6.431, 8.065], [9.341, 2.633, 6.036], [6.48, 5.154, 10.394], [3.69, 2.858, 10.278], [2.081, 8.043, 5.341], [0.166, 2.857, 6.938], [4.703, 9.292, 5.931], [3.012, 4.134, 9.517], [6.062, 10.117, 6.443], [10.09, 9.16, 5.032], [0.778, 5.765, 12.405], [6.029, 2.026, 8.558], [2.246, 5.104, 12.106], [9.2, 10.286, 5.807], [1.177, 9.561, 9.379], [1.507, 3.759, 9.068], [1.976, 9.804, 10.785], [9.614, 5.577, 7.469], [7.682, 2.725, 10.924], [3.131, 2.217, 11.687], [9.697, 2.56, 9.285], [6.267, 6.156, 7.998], [5.147, 7.558, 14.758], [4.55, 5.86, 6.088], [3.428, 9.006, 10.756], [10.116, 6.56, 5.101], [7.469, 5.895, 5.782], [5.995, 3.833, 6.559], [8.076, 2.392, 7.016], [6.417, 0.554, 9.206], [5.552, 8.806, 12.514], [9.087, 5.544, 5.892], [8.842, 1.71, 10.352], [3.85, 4.76, 8.259], [8.116, 7.08, 9.56], [1.28, 4.746, 17.828], [5.669, 7.719, 10.154], [9.315, 6.538, 10.514], [6.465, 2.39, 7.041], [8.456, 9.932, 12.897], [0.204, 6.641, 9.649], [7.975, 7.371, 15.78], [4.308, 1.912, 18.103], [7.89, 0.415, 19.538], [4.433, 0.152, 21.677], [7.925, 1.414, 23.256], [1.139, 8.931, 11.894], [0.894, 5.718, 19.566], [2.668, 3.086, 18.348], [6.171, 2.565, 23.685], [7.876, 9.314, 17.92], [6.166, 8.232, 18.428], [9.671, 3.999, 22.154], [6.183, 1.551, 19.819], [4.432, 5.402, 21.672], [9.678, 0.123, 23.63], [0.922, 0.157, 21.673], [4.427, 6.661, 23.254], [9.519, 1.532, 19.689], [9.387, 7.292, 16.578], [9.681, 7.814, 23.683], [7.928, 8.13, 21.87], [4.43, 8.129, 21.865], [6.304, 9.455, 20.072], [7.592, 4.257, 17.9], [4.426, 1.414, 23.256], [1.243, 1.826, 17.751], [4.464, 5.625, 19.546], [8.242, 1.284, 14.832], [6.161, 2.908, 18.197], [2.77, 6.303, 15.931], [0.923, 1.414, 23.255], [2.709, 4.283, 19.987], [0.922, 2.881, 21.864], [0.924, 6.665, 23.25], [2.603, 9.595, 19.848], [4.458, 7.08, 17.894], [1.535, 0.445, 16.253], [6.182, 0.124, 23.628], [4.425, 2.876, 21.862], [2.674, 5.372, 23.616], [9.678, 9.251, 22.157], [7.921, 5.407, 21.673], [2.674, 3.995, 22.151], [7.922, 2.88, 21.866], [0.917, 5.405, 21.67], [4.49, 4.274, 14.859], [4.47, 4.468, 17.794], [9.441, 6.722, 19.344], [9.729, 8.441, 18.302], [6.331, 6.658, 19.618], [2.675, 7.812, 23.682], [7.689, 8.891, 15.17], [4.358, 0.534, 19.614], [9.778, 4.355, 20.054], [6.176, 5.372, 23.629], [0.369, 10.028, 17.789], [6.175, 7.814, 23.687], [2.872, 8.365, 18.266], [6.181, 9.247, 22.159], [7.933, 0.156, 21.675], [0.74, 0.657, 19.54], [8.016, 5.235, 19.542], [6.174, 3.999, 22.156], [2.57, 1.66, 19.877], [9.673, 2.566, 23.683], [2.675, 0.122, 23.624], [7.927, 6.662, 23.258], [2.674, 2.563, 23.681], [6.075, 4.154, 19.989], [9.667, 9.49, 20.027], [0.927, 8.131, 21.86], [9.672, 5.373, 23.626], [2.678, 9.247, 22.156], [1.016, 7.377, 18.066], [2.931, 1.922, 15.624], [0.733, 7.587, 14.597], [7.042, 0.385, 15.917], [3.168, 8.948, 13.712], [2.279, 3.483, 12.362], [10.303, 4.951, 15.165], [2.758, 6.778, 19.744], [2.316, 0.837, 11.317], [9.471, 4.976, 13.367], [4.421, 2.449, 14.72], [5.845, 2.164, 15.874], [4.658, 9.588, 18.188], [6.767, 6.924, 16.76], [8.152, 6.595, 14.359], [7.717, 8.288, 13.091], [7.404, 1.304, 17.685], [0.578, 0.408, 14.572], [4.65, 6.006, 16.013], [2.577, 9.351, 16.548], [9.661, 1.123, 13.405], [1.814, 7.708, 13.198], [3.078, 6.225, 12.971], [0.791, 6.135, 16.281], [9.859, 1.068, 11.385]]}, "run_times": ["melt and quench of 2 cells with the learned potential PET-MAD, 64 runs (169 atoms): 2,537 to 5,374 s each on 4 vCPUs (AMD EPYC, Intel Xeon).", "r²SCAN relaxation, 128 runs (169 atoms): 93 to 1,081 s each on 16 vCPUs (AMD EPYC, Intel Xeon).", "HSE06 single point, 4 runs (169 atoms): 486 to 819 s each on 16 vCPUs (AMD EPYC, Intel Xeon)."]}